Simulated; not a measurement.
{"material": "amorphous SiO₂/largely crystalline HfO₂ with an oxide layer of 50% B and 50% Bi", "family": "dipole layers between amorphous silica and largely crystalline hafnia", "design": {"dopant": "Bi", "codopant": "B", "share": 50}, "added_cations_1e14_per_cm2": {"B": 3.63, "Bi": 3.63}, "method": "Learned potentials made this structure. NEP89 quenched the two films, and PET-MAD relaxed them, and then, with every mass set to 25 u, melted the middle of the stack at 5000 K, held it at 3200 K for 4.5 ps, cooled it to 1400 K in 9 ps and then to 100 K, and relaxed it. r²SCAN at 500 eV (PAW, Γ point, dipole correction) then relaxed it for up to 12 steps, towards 0.12 eV/Å. Atoms tagged 0 stayed where the potentials put them, and those tagged 2 moved as one body. The undoped stacks' and crystalline oxides' values were calculated beforehand in the DFT code, with the same PAW files. A threshold shift is the vacuum step of a blank, which is the same stack with a layer of HfO₂, less this stack's.", "check_against_measurements": "This method missed its check: for six elements, differences between mean shifts were 0.32 V off, where 0.25 was allowed and predicting no change gives 0.44. That supports a large change's direction, and not its size. The other quantities are unchecked. No measured shift was compared for B. No measured shift was compared for Bi.", "limits": "There is no silicon channel, gate metal or fixed charge, and the layer was put at the interface by hand. The potentials have no explicit long-range electrostatics. PET-MAD's energies favour large dipoles more than r²SCAN's do, so it probably exaggerates differences between layers. The slab's free faces can set its gap. The melt's height is fixed by an assumed volume for each oxide, which the added thickness mostly repeats.", "note": "This is one small glass. Its step scatters from glass to glass by 0.6 to 1.2 V, depending on the layer, so only the mean of many is a prediction. A state's shares are as the DFT code divides it among the atoms, and another division would give other shares.", "zero_of_the_shifts": "The blank only adds HfO₂ to HfO₂, which should shift nothing, yet its vacuum step lies 0.26 ± 0.05 V from that of the stack with no layer, for an unknown cause. So the zero of these shifts is unsure by about that much, and those from the blank were mostly more negative than the measured ones.", "threshold_shift_of_all_cells_V": {"mean": -0.601, "standard_error": 0.066, "cells": 128, "mean_from_the_stack_with_no_layer": -0.336}, "r2SCAN": {"vacuum_step_hafnia_less_silica_eV": -1.485, "slab_gap_eV": 2.421, "highest_filled_state_shares": {"O": 0.92, "Si": 0.08, "Hf": 0.0, "B": 0.0, "Bi": 0.0}, "lowest_empty_state_shares": {"O": 0.42, "Si": 0.01, "Hf": 0.02, "B": 0.02, "Bi": 0.54}, "threshold_shift_V": 0.718, "largest_force_left_eV_per_angstrom": 0.108, "dopants": {"B": {"effective_coordination_number": 2.69, "oxygen_bond_angstrom": 1.344, "share_of_its_oxygens_on_Si": 0.27, "share_of_its_oxygens_on_Hf": 0.36}, "Bi": {"effective_coordination_number": 3.63, "oxygen_bond_angstrom": 2.206, "share_of_its_oxygens_on_Si": 0.53, "share_of_its_oxygens_on_Hf": 0.33}}, "Si_O_Si_bridges": 42, "oxygens_on_one_Si": 12, "O_O_bonds": 0}, "structure_from_the_learned_potentials": {"cell_angstrom": [10.5, 10.5, 29.0], "elements": "O Si Si O O Si Si O O Si O O O O O O Si Si O O O O O Si O O O O O Si O O Si Si Si O O O O O Si O Si O O Si O Si O O O O O O Si Si Si O Si O Si O O O O O Si Si Si O O O O O Hf O O O O O Hf O Hf O Hf O O O O Hf O O O O O Hf O Hf Hf O Hf O O Hf Hf O O O O Hf O O Hf O O Hf Hf O Hf Hf O Hf Hf O O O Hf O O O O Hf O Hf O O Hf Hf O O O O O O O B O O O Bi O B O O O O O O Bi B O Bi Bi B", "tags": "10001001011011011111001100001111101001110010110010011001110010110010011122221221212122121122222112222121121211221221121211111121211221122211111111111111111111111111", "positions_angstrom": [[1.637, 3.313, 10.919], [0.858, 0.258, 6.456], [0.683, 7.931, 6.108], [0.767, 7.976, 7.738], [4.682, 9.937, 15.363], [5.648, 7.048, 6.362], [1.409, 3.101, 6.521], [8.536, 2.676, 10.591], [6.904, 7.275, 5.31], [3.867, 1.206, 11.479], [0.256, 9.574, 11.918], [8.52, 2.298, 7.983], [5.368, 0.658, 11.838], [6.66, 9.716, 13.657], [2.857, 6.079, 7.827], [2.795, 0.055, 11.933], [1.979, 6.415, 11.892], [6.289, 9.652, 15.256], [9.145, 7.622, 11.075], [1.97, 8.984, 9.995], [10.346, 3.455, 6.262], [1.143, 9.414, 5.574], [3.643, 2.537, 12.417], [9.402, 9.236, 11.035], [4.306, 6.373, 5.706], [8.108, 4.556, 6.762], [7.948, 8.412, 7.394], [8.141, 2.042, 5.51], [7.98, 9.946, 11.494], [7.406, 2.412, 9.172], [7.267, 0.297, 15.84], [1.931, 6.246, 10.27], [5.672, 7.744, 10.31], [8.178, 8.204, 5.774], [6.387, 9.9, 12.068], [1.36, 10.481, 7.978], [1.685, 6.778, 5.58], [3.418, 1.689, 9.954], [6.326, 8.905, 9.362], [2.439, 7.937, 12.281], [8.206, 0.493, 6.064], [6.148, 6.028, 7.51], [8.952, 3.077, 16.43], [6.993, 0.261, 7.158], [2.976, 5.186, 12.364], [1.858, 9.295, 11.593], [1.627, 2.932, 8.108], [8.802, 3.104, 6.587], [9.923, 9.512, 9.511], [5.395, 8.51, 7.092], [6.852, 3.969, 9.013], [8.747, 5.055, 11.407], [4.388, 6.937, 9.788], [9.749, 0.4, 6.578], [2.838, 5.842, 6.233], [2.526, 3.008, 9.534], [8.313, 6.416, 10.489], [6.738, 6.574, 10.684], [6.639, 9.308, 7.827], [1.596, 1.596, 5.888], [2.422, 3.623, 12.366], [2.412, 4.269, 5.948], [5.502, 8.592, 11.666], [6.455, 1.284, 9.542], [9.667, 7.594, 5.584], [8.064, 9.692, 5.069], [3.224, 5.882, 9.361], [0.899, 9.18, 8.829], [7.376, 5.182, 8.079], [8.518, 5.992, 8.944], [1.547, 3.491, 13.738], [3.55, 4.289, 9.464], [4.572, 6.557, 22.12], [4.242, 8.307, 23.931], [3.093, 10.057, 23.505], [7.05, 4.807, 23.885], [8.44, 4.802, 19.936], [9.495, 8.31, 23.928], [7.093, 10.06, 21.925], [0.711, 4.801, 20.286], [0.429, 1.307, 22.398], [9.774, 4.493, 16.542], [5.686, 4.806, 22.406], [8.71, 10.089, 18.276], [3.096, 3.057, 23.502], [1.798, 4.812, 23.881], [3.214, 6.804, 17.815], [7.099, 6.551, 21.923], [3.911, 4.952, 16.544], [7.352, 10.053, 19.787], [4.569, 3.057, 22.112], [4.568, 10.06, 22.12], [9.82, 6.561, 22.115], [1.797, 1.307, 23.871], [9.494, 4.812, 23.931], [2.107, 10.046, 19.796], [3.268, 8.23, 19.973], [8.349, 6.558, 23.508], [5.684, 1.309, 22.41], [9.492, 1.303, 23.926], [8.348, 3.058, 23.513], [3.464, 10.034, 18.21], [1.844, 3.061, 21.919], [2.024, 3.032, 19.829], [4.647, 4.702, 18.493], [7.099, 3.058, 21.927], [3.232, 1.289, 20.049], [9.82, 3.061, 22.123], [0.708, 1.309, 20.258], [9.929, 1.221, 18.565], [9.814, 10.057, 22.11], [7.053, 8.307, 23.877], [9.941, 4.849, 18.59], [1.844, 10.054, 21.918], [1.848, 6.557, 21.918], [7.26, 3.042, 19.806], [7.246, 6.549, 19.778], [4.238, 1.312, 23.931], [4.673, 8.367, 18.537], [3.096, 6.556, 23.506], [3.187, 4.889, 19.843], [4.65, 1.257, 18.558], [2.002, 6.598, 19.789], [5.79, 6.498, 18.279], [0.598, 3.073, 18.395], [0.73, 8.328, 20.232], [0.435, 4.811, 22.404], [9.001, 7.03, 14.894], [1.801, 8.309, 23.875], [5.842, 3.075, 18.345], [0.535, 6.53, 18.414], [8.347, 10.057, 23.507], [7.05, 1.312, 23.886], [9.93, 8.398, 18.462], [5.917, 8.271, 20.214], [4.24, 4.803, 23.926], [0.433, 8.311, 22.4], [5.682, 8.308, 22.406], [8.438, 8.232, 19.945], [2.014, 6.195, 15.76], [5.93, 4.804, 20.257], [5.954, 1.319, 20.238], [8.478, 1.366, 20.02], [3.306, 2.95, 18.213], [8.503, 2.984, 18.038], [9.526, 8.302, 15.294], [0.712, 10.111, 18.358], [8.018, 3.073, 15.168], [10.075, 8.356, 16.515], [0.411, 5.401, 14.542], [9.878, 1.682, 16.371], [3.947, 0.553, 15.598], [4.457, 1.583, 16.402], [5.922, 10.041, 18.351], [8.47, 6.544, 17.997], [0.559, 6.186, 12.585], [9.444, 9.322, 14.438], [6.448, 8.212, 16.006], [2.562, 2.752, 16.002], [3.012, 6.013, 16.636], [2.706, 0.808, 15.117], [8.788, 0.837, 14.516], [7.412, 6.332, 16.114], [8.656, 3.852, 10.999]]}, "structure_after_r2SCAN": {"cell_angstrom": [10.5, 10.5, 29.0], "elements": "O Si Si O O Si Si O O Si O O O O O O Si Si O O O O O Si O O O O O Si O O Si Si Si O O O O O Si O Si O O Si O Si O O O O O O Si Si Si O Si O Si O O O O O Si Si Si O O O O O Hf O O O O O Hf O Hf O Hf O O O O Hf O O O O O Hf O Hf Hf O Hf O O Hf Hf O O O O Hf O O Hf O O Hf Hf O Hf Hf O Hf Hf O O O Hf O O O O Hf O Hf O O Hf Hf O O O O O O O B O O O Bi O B O O O O O O Bi B O Bi Bi B", "tags": "10001001011011011111001100001111101001110010110010011001110010110010011122221221212122121122222112222121121211221221121211111121211221122211111111111111111111111111", "positions_angstrom": [[1.628, 3.304, 10.925], [0.858, 0.258, 6.456], [0.683, 7.931, 6.108], [0.767, 7.976, 7.738], [4.414, 9.874, 15.186], [5.648, 7.048, 6.362], [1.409, 3.101, 6.521], [8.515, 2.672, 10.58], [6.904, 7.275, 5.31], [3.834, 1.191, 11.425], [0.237, 9.566, 11.921], [8.52, 2.298, 7.983], [5.337, 0.649, 11.715], [6.53, 9.81, 13.591], [2.857, 6.079, 7.827], [2.775, 0.043, 11.903], [1.95, 6.387, 11.927], [6.021, 9.609, 15.157], [9.132, 7.613, 11.071], [1.956, 8.957, 10.002], [10.346, 3.455, 6.262], [1.143, 9.414, 5.574], [3.661, 2.519, 12.377], [9.393, 9.227, 11.031], [4.306, 6.373, 5.706], [8.108, 4.556, 6.762], [7.948, 8.412, 7.394], [8.141, 2.042, 5.51], [7.957, 9.931, 11.474], [7.4, 2.41, 9.161], [6.991, 0.212, 15.827], [1.918, 6.225, 10.298], [5.658, 7.724, 10.293], [8.178, 8.204, 5.774], [6.344, 9.905, 11.979], [1.36, 10.481, 7.978], [1.685, 6.778, 5.58], [3.377, 1.678, 9.913], [6.336, 8.882, 9.36], [2.398, 7.915, 12.304], [8.206, 0.493, 6.064], [6.148, 6.028, 7.51], [8.512, 3.006, 16.326], [6.993, 0.261, 7.158], [2.945, 5.159, 12.404], [1.837, 9.274, 11.6], [1.627, 2.932, 8.108], [8.802, 3.104, 6.587], [9.919, 9.505, 9.51], [5.395, 8.51, 7.092], [6.852, 3.969, 9.013], [8.702, 5.043, 11.409], [4.374, 6.92, 9.783], [9.749, 0.4, 6.578], [2.838, 5.842, 6.233], [2.508, 3.012, 9.528], [8.3, 6.412, 10.483], [6.724, 6.559, 10.681], [6.639, 9.308, 7.827], [1.596, 1.596, 5.888], [2.434, 3.59, 12.364], [2.412, 4.269, 5.948], [5.476, 8.569, 11.647], [6.458, 1.271, 9.51], [9.667, 7.594, 5.584], [8.064, 9.692, 5.069], [3.2, 5.878, 9.366], [0.899, 9.18, 8.829], [7.376, 5.182, 8.079], [8.519, 5.987, 8.944], [1.549, 3.395, 13.726], [3.537, 4.288, 9.475], [3.989, 6.459, 22.034], [3.659, 8.208, 23.845], [2.51, 9.959, 23.419], [6.468, 4.709, 23.799], [7.856, 4.698, 19.852], [8.912, 8.212, 23.842], [6.51, 9.962, 21.839], [0.141, 4.726, 20.21], [-0.154, 1.209, 22.313], [9.305, 4.441, 16.46], [5.103, 4.708, 22.32], [8.154, 10.009, 18.249], [2.513, 2.958, 23.417], [1.215, 4.714, 23.795], [2.576, 6.819, 17.712], [6.516, 6.453, 21.837], [3.182, 4.89, 16.493], [6.762, 9.957, 19.701], [3.986, 2.959, 22.026], [3.985, 9.962, 22.034], [9.237, 6.462, 22.029], [1.214, 1.209, 23.785], [8.911, 4.714, 23.846], [1.526, 9.96, 19.719], [2.678, 8.144, 19.936], [7.766, 6.459, 23.422], [5.101, 1.211, 22.324], [8.909, 1.205, 23.841], [7.764, 2.96, 23.427], [2.888, 9.938, 18.144], [1.261, 2.963, 21.833], [1.48, 2.945, 19.744], [4.063, 4.569, 18.363], [6.516, 2.96, 21.841], [2.659, 1.189, 19.982], [9.237, 2.963, 22.037], [0.135, 1.199, 20.176], [9.374, 1.138, 18.502], [9.231, 9.959, 22.024], [6.47, 8.209, 23.791], [9.378, 4.755, 18.528], [1.261, 9.956, 21.832], [1.265, 6.458, 21.832], [6.69, 2.954, 19.706], [6.63, 6.437, 19.673], [3.655, 1.214, 23.845], [4.064, 8.26, 18.49], [2.513, 6.458, 23.42], [2.607, 4.817, 19.709], [4.075, 1.15, 18.475], [1.415, 6.514, 19.711], [5.179, 6.408, 18.162], [0.034, 2.989, 18.36], [0.138, 8.245, 20.152], [-0.148, 4.713, 22.318], [8.773, 6.859, 14.707], [1.218, 8.211, 23.789], [5.3, 2.977, 18.229], [-0.044, 6.446, 18.336], [7.764, 9.958, 23.421], [6.467, 1.213, 23.8], [9.348, 8.313, 18.407], [5.328, 8.165, 20.139], [3.657, 4.705, 23.84], [-0.15, 8.213, 22.314], [5.099, 8.21, 22.321], [7.835, 8.11, 19.841], [1.402, 6.28, 15.644], [5.334, 4.704, 20.154], [5.376, 1.21, 20.139], [7.9, 1.306, 19.932], [2.775, 2.831, 18.144], [7.968, 2.905, 17.901], [9.167, 8.184, 15.151], [0.148, 10.017, 18.26], [7.646, 2.985, 15.014], [9.411, 8.279, 16.461], [0.005, 5.3, 14.409], [9.49, 1.636, 16.307], [3.571, 0.42, 15.416], [3.928, 1.436, 16.318], [5.36, 9.904, 18.243], [7.891, 6.404, 17.903], [0.509, 6.151, 12.574], [9.206, 9.195, 14.286], [6.224, 8.115, 15.74], [1.989, 2.489, 15.791], [2.365, 6.005, 16.557], [2.351, 0.61, 14.845], [8.476, 0.713, 14.442], [7.082, 6.225, 15.928], [8.616, 3.846, 10.991]]}, "run_times": ["melt and quench of 2 cells with the learned potential PET-MAD, 64 runs (164 atoms): 2,165 to 8,249 s each on 4 vCPUs (AMD EPYC, Intel Xeon).", "r²SCAN relaxation, 128 runs (164 atoms): 113 to 926 s each on 16 vCPUs (AMD EPYC, Intel Xeon).", "HSE06 single point, 4 runs (164 atoms): 850 to 1,168 s each on 16 vCPUs (Intel Xeon)."]}